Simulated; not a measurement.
{"fragment": "cyclo[C(CH2CH3)(SiI2)CHCHCHCH]", "formula": "SiC7H9I2", "face": "CoSi₂(110)", "about": "Part of a network of reactions for the thermal atomic layer deposition of CoSi2 on itself. The slab was cut from the crystal at rev-vdW-DF2's lattice (a = 5.349 Å), and is 7.6 Å thick, with its lowest 60% of atoms held and Co and Si outermost. In rev-vdW-DF2 its surface energy is 16% above that of the lowest face that was tried, (111), at chemical potentials midway between those of the film's equilibria with its two neighbouring solids. In rev-vdW-DF2's tests of this slab with Cl, CO and an adatom, a finer k-mesh than the energies' moved an energy of adsorption by up to 0.03 eV (1.8%), a wider cell (where the site was the same) by 0.02 eV (1.3%), and more held layers by 0.03 eV (1.8%), where the percentages are of those energies' mean size.", "method": "Plane-wave PAW DFT. rev-vdW-DF2 made the structures and vibrations, from starts that learned potentials proposed, and r²SCAN+rVV10, optB88-vdW and RPBE are single points on those structures. optB88-vdW is close kin to rev-vdW-DF2, so their agreement shows little, and RPBE has no dispersion, so it binds large fragments too weakly. A star marks what is adsorbed. Each fragment is alone in its cell on a clean face, where a film that grows is crowded and rough. Energies are electronic, with no zero-point energy unless they say so. The slab is Co40Si80, with its lowest 72 atoms held, in a cell of 1.62 nm² by 27.5 Å, with a dipole correction. Its k-mesh is 2×2 shifted for structures and 2×2 shifted for energies, which are extrapolated from a Gaussian smearing of 0.2 eV. Each energy had a search for lower electronic states. rev-vdW-DF2's also tested for a magnet, and the other methods have spin only where it found one. Free molecules and solids were relaxed in rev-vdW-DF2 too, in cells and meshes of their own, and each method has one cutoff for them and the slab. Atoms count as bonded within 1.22 times the sum of their covalent radii plus 0.1 Å, and hollows of different stacking aren't told apart. Wavenumbers are with the slab held still, so by the reduced mass the stretch of a bond to one of its atoms is too low, by up to about half where that atom is much the lighter.", "search": "The learned potential PET-MAD relaxed 112 starts, which were made by docking it at random sites. It then tried 96 changes to the lowest. Another learned potential relaxed 144 more starts. DFT relaxed 5 of the proposed structures.", "known_errors": ["Against 9 binding energies of H, O and small molecules on Ru, Rh and Ir, derived from measurements, the mean absolute error was 0.33 eV (29% of the mean size) in rev-vdW-DF2, 0.49 (43%) in r²SCAN+rVV10, 0.33 (29%) in optB88-vdW and 0.29 (25%) in RPBE. In rev-vdW-DF2, all of them were too strong. RPBE's error is mostly that of NH₃ and two alkanes, which it binds too weakly or not at all. In rev-vdW-DF2, 7 differences between them of over 0.2 eV (0.61 on average) were 25% off, and 100% had the right sign. So rev-vdW-DF2 missed our pass mark (0.2 eV and 25%, with differences under 50% off and 85% right in sign). Trends between faces are barely tested. No measured case had a halogen, a precursor or a large ligand, or was on Mo or a compound.", "A random 75 early fragments were searched again, about three times as hard and from another seed. In rev-vdW-DF2 that found a state over 0.1 eV lower (3% of a mean formation energy) in 6 of them, by at most 0.8 eV. The larger ones among them had had about 50 to 65 starts on PET-MAD, where later ones have 112."], "first_starts_that_became_something_else_on_PET-MAD": {"cyclo[C(CH2CH3)(SiI)CHCHCHCH]* + I*": 27, "cyclo[C(CH2CH3)CH(SiI2)CHCHCH]*": 5, "[CH3][CH2][C]12[CH][CH][CH][CH]1[Si]2([I])[I]*": 3, "[CH3][CH2][C]12[CH][CH][CH][CH]1[Si]2[I]* + I*": 3, "others": 12}, "formation_energy_eV": {"reaction": "7 CH4(g) + SiH4(g) + 2 HI(g) → cyclo[C(CH2CH3)(SiI2)CHCHCHCH]* + 12.5 H2(g)", "rev-vdW-DF2": 3.34, "r²SCAN+rVV10": 3.84, "optB88-vdW": 3.41, "RPBE": 6.8, "range": "3.46 eV, 80% of their mean size (0.50 eV without RPBE)", "signs": "agree"}, "in_rev-vdW-DF2": {"bonded": "Si to 1 Co; I to 1 Si; C to 1 Si (×2); C to 1 Co (×2)", "bonds_to_the_slab_Å": {"Si9–Co(s)": [2.19], "I10–Si(s)": [3.03], "C12–Si(s)": [2.0], "C14–Co(s)": [2.07], "C16–Co(s)": [2.06], "C18–Si(s)": [1.99]}, "own_bonds_Å": {"C1–C5": 1.53, "C5–C8": 1.54, "C8–Si9": 1.9, "Si9–I10": 2.65, "Si9–I11": 2.53, "C8–C12": 1.56, "C12–C14": 1.52, "C14–C16": 1.42, "C8–C18": 1.57, "C16–C18": 1.52}, "bader_charge_e": -1.16, "bader_charges_e": {"C1": 0.03, "C5": 0.05, "C8": -0.61, "Si9": 1.45, "I10": -0.37, "I11": -0.47, "C12": -0.54, "C14": -0.13, "C16": -0.13, "C18": -0.55}, "work_function_eV": {"clean": 5.1, "with_it": 4.64}, "d_band_centre_of_the_bonded_atoms_when_clean_eV": -1.15, "largest_move_of_a_slab_atom_Å": 0.36, "poses_and_their_eV_above_it_on_the_structures_mesh": [["Si to 1 Co; I to 1 Si; C to 1 Si (×2); C to 1 Co (×2)", 0.0], ["Si to 1 Co and 1 Si; I to 1 Co and 1 Si; C to 1 Co (×2); C to 1 Si (×2)", 0.21]], "structure_Å": "C1 0.00 0.00 5.03; H2 0.65 0.89 5.03; H3 -0.99 0.30 4.66; H4 -0.12 -0.32 6.07; C5 0.60 -1.14 4.21; H6 0.02 -2.06 4.39; H7 1.62 -1.35 4.58; C8 0.69 -0.92 2.68; Si9 1.80 0.47 2.01; I10 0.78 2.82 2.69; I11 3.92 0.43 3.39; C12 -0.71 -0.82 2.00; H13 -1.40 -0.13 2.51; C14 -1.14 -2.27 1.99; H15 -2.11 -2.57 2.41; C16 0.01 -3.11 2.01; H17 0.01 -4.11 2.45; C18 1.25 -2.24 2.04; H19 2.11 -2.66 2.59; Co(s) 1.76 0.40 -0.17; Si(s) 1.82 2.67 -0.15; Si(s) -0.43 -0.44 0.07; Co(s) -0.71 -2.96 0.08; Si(s) 1.58 -1.92 0.10"}, "doubts": ["Some of these results are doubtful; see the notes after them."], "notes_on_the_results": {"doubts": ["In DFT 3 of its 5 starts didn't stay whole, and the lowest of those became cyclo[C(CH2CH3)(SiI)CHCHCHCH]* + I*, so this minimum may be a high and short-lived one, whose energy is no guide to how strongly the face binds it."]}, "run_times": ["a search for a fragment's poses with the learned potential PET-MAD (139 atoms): 1,885 s on 16 vCPUs (Intel Xeon).", "relaxations with a learned potential, and not DFT (139 atoms): 41 s on one shared H100.", "rev-vdW-DF2 relaxation of a slab, 6 runs (120 to 139 atoms): 55 to 844 s each on 16 vCPUs (AMD EPYC, Intel Xeon).", "rev-vdW-DF2 single point on a slab, with a search for lower electronic states, 3 runs (120 to 139 atoms): 70 to 477 s each on 16 vCPUs (AMD EPYC, Intel Xeon).", "r²SCAN+rVV10 single point on a slab, with a search for lower electronic states, 2 runs (120 to 139 atoms): 239 to 307 s each on 16 vCPUs (AMD EPYC).", "optB88-vdW single point on a slab, with a search for lower electronic states, 2 runs (120 to 139 atoms): 33 to 90 s each on 16 vCPUs (AMD EPYC).", "RPBE single point on a slab, with a search for lower electronic states, 2 runs (120 to 139 atoms): 49 to 117 s each on 16 vCPUs (AMD EPYC, Intel Xeon).", "rev-vdW-DF2 force constants of an adsorbate by finite differences in the DFT code, 4 runs (139 atoms): 814 to 4,427 s each on 16 vCPUs (AMD EPYC, Intel Xeon)."]}